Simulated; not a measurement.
{"formula": "Ba2MgZrS5", "space_group": "Cmc2_1", "property": "band gap under pressure", "method": {"name": "r²SCAN+rVV10, from cells of slightly less and more volume with the shape and atoms relaxed, at 0 K", "program": "dft", "known_error": "In our tests of r²SCAN on nine mostly stiff crystals without moments, the gap's dE/d ln V was on average 1.0 eV from the measured one and its dE/dP 7 meV per GPa, though a soft crystal's error per GPa can be many times that."}, "notes": ["The remaining notes are on the crystal's structure and ground state.", "The gap in r²SCAN+rVV10 is typically 20 to 30% too narrow, by our tests."], "values": {"gap_slope_with_pressure_meV_per_GPa": -71.4, "gap_slope_with_log_volume_eV": 3.35, "least_direct_gap_slope_with_log_volume_eV": 2.96, "hydrostatic_bulk_modulus_GPa": 46.9}, "structure": {"cell": {"a": 4.024, "b": 17.643, "c": 12.822}, "sites": [["Ba", "4a", 0, 0.1071, 0], ["Ba", "4a", 0, 0.1303, 0.378], ["Mg", "4a", 0, 0.4456, 0.2342], ["Zr", "4a", 0, 0.212, 0.6677], ["S", "4a", 0, 0.0644, 0.6317], ["S", "4a", 0, 0.283, 0.0366], ["S", "4a", 0, 0.3073, 0.3023], ["S", "4a", 0, 0.3515, 0.684], ["S", "4a", 0, 0.498, 0.9012]], "relaxed_in": "r²SCAN+rVV10", "starting_structure": "a calculated one from the Alexandria database"}, "ground_state": {"method": "r²SCAN+rVV10", "program": "dft", "energy_above_hull_meV_per_atom": 39, "band_gap_eV": 1.41, "magnetic_order": "none"}, "notes_on_the_results": {"notes": ["With 2% less and more volume (steps of 0.02 in ln V), and the shape and atoms relaxed, the pressure changes by +0.98 and −0.90 GPa, which is a bulk modulus of 46.9 GPa. Each 1% of volume changes a by 0.21%, b by 0.44% and c by 0.35%.", "The r²SCAN+rVV10 gap changes by −68 meV when squeezed and by +66 meV when stretched, so dE/d ln V is 3.35 eV and dE/dP is −71.4 meV per GPa.", "The least direct gap changes by −60 meV when squeezed and by +59 meV when stretched, so its dE/d ln V is 2.96 eV and its dE/dP is −63.2 meV per GPa."]}, "run_times": {"this_property": ["r²SCAN+rVV10 relaxation in a fixed cell, 8 runs (18 atoms, 120 k-points): from 17 s (1 step) to 42 s (5 steps) on 16 vCPUs (AMD EPYC), summing to 4.2 min.", "r²SCAN+rVV10 single point with band energies, 3 runs (18 atoms, 24 k-points, bands at 54 k-points): 19 to 42 s each on 16 vCPUs, summing to 81 s.", "Together these used 88 vCPU-minutes."]}}